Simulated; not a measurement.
{"formula": "AgZn2WO6", "space_group": "P2_1/c", "property": "band gap", "method": {"name": "HSE06, without phonons or spin–orbit coupling, but for the values that name the coupling", "program": "dft", "known_error": "We have no test on such magnets, and in our tests on 44 magnetic insulators of 3d metals HSE06 missed the measured gap by 0.7 eV on average."}, "notes": ["Whether the gap is direct is judged in the zone of the magnetic cell, which is twice as large as the crystal's primitive cell and folds its bands.", "That is with the moments along c, and is only an estimate, since a magnet's band edges may be other states in the two methods.", "The remaining notes are on the crystal's structure and ground state.", "r²SCAN can choose the wrong magnetic order, or give one to a crystal that really has none."], "caution": "The crystal's structure or ground state is in some doubt; see the notes after the results.", "structure": {"cell": {"a": 5.199, "b": 5.17, "c": 9.697, "beta": 119.71}, "sites": [["Ag", "2a", 0, 0, 0], ["Zn", "4e", 0.2158, 0.0154, 0.7372], ["W", "2d", 0.5, 0, 0.5], ["O", "4e", 0.1715, 0.1302, 0.3004], ["O", "4e", 0.2318, 0.6579, 0.0542], ["O", "4e", 0.467, 0.1957, 0.1015]], "relaxed_in": "r²SCAN", "starting_structure": "a calculated one from the Materials Project"}, "values": {"band_gap_eV": 1.52, "gap_type": "indirect", "least_direct_gap_eV": 1.67, "band_gap_with_spin_orbit_eV": 1.51, "sizes_of_the_largest_moments_within_atomic_spheres_μB": {"Ag": 0.47}}, "ground_state": {"method": "r²SCAN", "program": "dft", "energy_above_hull_meV_per_atom": 105, "band_gap_eV": 0.35, "band_gap_with_spin_orbit_eV": 0.34, "magnetic_order": "antiferromagnetic"}, "notes_on_the_results": {"notes": ["The gap with spin–orbit coupling is HSE06's, less the 0.01 eV that the coupling takes from the gap in r²SCAN on this structure.", "The remaining notes are on the crystal's structure and ground state.", "Another structure of this formula, one from the Materials Project in space group C2/m, lies 15 meV per atom below the crystal."]}, "run_times": {"this_property": ["HSE06 single point with band energies (40 atoms, 16 k-points, bands at 4 k-points, spin-polarised): 1.8 min on 32 vCPUs (Intel Xeon)."]}}